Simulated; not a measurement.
{"formula": "Na7NbP4", "space_group": "Pmn2_1", "property": "refractive index and optical absorption", "method": {"name": "r²SCAN by independent particles, moved to HSE06's gap, without excitons, local fields, phonons or spin–orbit coupling", "program": "dft", "known_error": "In our tests on 54 crystals with direct gaps over 1.2 eV, it missed the refractive index measured below the gap by 3% on average, while Abbe numbers were about a quarter too high, and absorption near the edge was often only half the measured."}, "notes": ["The onsets share the error of HSE06's gap. In our tests on 150 semiconductors to which it gave 1 to 4 eV, HSE06 missed the measured gap by 0.3 eV on average, and was up to about 1 eV too narrow in ionic ones.", "Coordinates of k are in the reciprocal axes of the conventional cell.", "The remaining notes are on the crystal's structure and ground state.", "The gap in r²SCAN is typically 20 to 30% too narrow, by our tests."], "caution": "Some of these results are doubtful; see the notes after them.", "structure": {"cell": {"a": 8.875, "b": 8.145, "c": 7.365}, "sites": [["Na", "2a", 0, 0.0718, 0], ["Na", "2a", 0, 0.3415, 0.3366], ["Na", "2a", 0, 0.9025, 0.4667], ["Na", "4b", 0.227, 0.1708, 0.6528], ["Na", "4b", 0.2447, 0.5637, 0.5148], ["Nb", "2a", 0, 0.6853, 0.8587], ["P", "2a", 0, 0.408, 0.7436], ["P", "2a", 0, 0.6622, 0.1817], ["P", "4b", 0.2233, 0.8358, 0.7658]], "relaxed_in": "r²SCAN", "starting_structure": "a guess, made by putting other elements into another crystal's structure, and relaxing or resizing it with learned potentials"}, "values": {"refractive_index_at_long_wavelengths": 2.65, "electronic_permittivity": 7.05, "refractive_index_at_589_nm": 3.54, "refractive_index_at_589_nm_by_polarisation": {"along a": 3.45, "along b": 3.55, "along c": 3.62}, "birefringence_at_long_wavelengths": 0.044, "birefringence_at_589_nm": 0.166, "abbe_number": null, "onset_of_direct_absorption_at_1_per_μm_eV": 2.01, "onset_above_band_gap_eV": 0.11, "onset_of_direct_absorption_at_10_per_μm_eV": 2.22, "direct_absorption_at_589_nm_per_μm": 4.4, "efficiency_of_an_ideal_solar_cell_0.5_μm_thick_by_direct_absorption_percent": 20.9}, "ground_state": {"method": "r²SCAN", "program": "dft", "energy_above_hull_meV_per_atom": 0, "magnetic_order": "none"}, "notes_on_the_results": {"notes": ["Every transition is moved up by 0.36 eV, which makes the least direct gap 2.01 eV, as in HSE06. The band gap in HSE06 is 1.90 eV, and without phonons nothing is absorbed between the two.", "The transition across r²SCAN's least direct gap, at the zone-boundary point k = (0.5, 0, 0.5), is weak: its Kane energy 2|p|²/m is 0.74 eV, as a mean over polarisations (0.51 along a, 0.56 along b and 1.1 along c). Several states lie at each end, and the Kane energy is summed over those at one end. The first transition at that point whose mean Kane energy is 1 eV or more lies 1.35 eV higher.", "The polarisations' onsets lie close together: their spread, from where one reaches 1 per μm to where all do, is 0.02 eV.", "Up to 9 eV, the mean ε₂, smoothed by 0.1 eV, has peaks of 7.8 at 2.6 eV, 8.5 at 3.7 eV and 8.5 at 4.3 eV.", "Light of 589 nm lies above the direct gap, so the index there is the real part of a complex one, which we haven't tested and which can change fast with the wavelength. The mean index rises by 0.2173 from 656 to 486 nm, for an Abbe number of 11.7, which doesn't count, since the crystal absorbs at or near those wavelengths.", "Sunlight (AM1.5G) offers 16.8 mA/cm² above the band gap of 1.90 eV, of which a film 500 nm thick on a mirror, with no reflection at its front, absorbs 14.2 by direct transitions. With only the radiative loss of a perfect absorber with that gap, a film's efficiency would be 20.9%."]}, "run_times": {"this_property": ["HSE06 single point with band energies (24 atoms, 3×3×3 k-mesh, bands at 10 k-points): 1.9 min on 16 vCPUs (Intel Xeon).", "r²SCAN single point with independent-particle optics (24 atoms, 36 k-points, 18-point k-mesh for the optics, 206 bands, k·p interpolation between the k-points): 3.6 min on 4 vCPUs (Intel Xeon).", "r²SCAN single point with independent-particle optics (24 atoms, 36 k-points, 1 k-point for the optics, 50 empty bands): 1.8 min on 4 vCPUs (Intel Xeon).", "Together these used 51 vCPU-minutes."]}}